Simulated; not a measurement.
{"conductor": "Ru (hcp)", "boundary": "(11-21)[1-100] symmetric tilt boundary", "disorientation_deg": 35, "guest": "Ta", "series": ["The resistance that guests add to the (11-21)[1-100] symmetric tilt boundary of Ru (hcp)", "The resistance that Ta adds to conductors' grain boundaries"], "method": "Landauer transmission at zero bias between two semi-infinite perfect crystals, from plane-wave PAW DFT in our DFT code, in r²SCAN, PBEsol and LAK (the meta-GGA of Lebeda, Aschebrock and Kümmel), all on one structure. The junction's potential comes from a slab of 77 atoms, with about 15 Å or more of each crystal, k-points that span 38 Å or more, a Gaussian smearing of 0.1 eV and no search for lower electronic states. Each crystal's potential comes from a bulk run of its own. The plane waves fade out smoothly around 450 eV in r²SCAN, 360 eV in PBEsol and 570 eV in LAK. The conductance per area, G, is averaged over the electrons' energies at 300 K, with the atoms at rest, and is summed over 797 inequivalent k-points in r²SCAN, which the program refined. With G₁ and G₂ the perfect crystals' ballistic conductances, the specific resistance is 1/G − (1/G₁ + 1/G₂)/2, a formula that takes the arriving electrons' directions to be randomised. 1 fΩ m² is 10⁻¹⁵ Ω m². Those sizes and methods are of the cell with 4.77 guests per nm². The clean boundary has the same cutoffs, in its own repeat.", "structure_found_by": "The clean boundary is flat, ordered and at 0 K. 2,897 trials on interatomic potentials, ranked by the learned potential PET-MAD, proposed its forms. r²SCAN relaxed the best in a periodic bicrystal, whose boundaries are about 13 Å apart, and this is the lowest that ended soundly, or the simplest that ties with it. It was then set between two perfect crystals at r²SCAN's lattice, which were held at the offset of that bicrystal's grains, and r²SCAN relaxed the 20 Å between them again, in a slab with about 7 Å or more of each. At 1.19 guests per nm², a learned potential proposed the guest's sites, r²SCAN relaxed 6 of them, and the lowest sound one was taken. Each denser cell starts from that site in a smaller repeat, with no new search, so it needn't be the lowest form at its coverage, and whether it would form wasn't calculated. Every cell was relaxed as a bicrystal with guests at one of its two boundaries, whose grains could part and slide, and then between perfect crystals as the clean one was. The guests are an ordered array, and not a random one. The dilute guest had no moment over 0.1 μB, so no cell has spin.", "tests": "On 15 ordered grain boundaries in 11 conductors, 25 Å of each crystal in the slab changed the resistance by at most 0.5%. Relaxing a region about 10 Å thicker around each of those boundaries changed its resistance by at most 2%. As a second code, SIESTA with TBtrans repeated 200 of our smaller ordered boundaries in PBEsol, on the same structures and by the same formula. Of those, 95 had a guest, and 183 were drawn at random. It gave no result on 2 more. Our DFT code's whole resistance differed from SIESTA's by a median 1.3%, and by at most 20%. In seven null tests, in which the guest was the host's own atom in a shaken supercell, the resistance came within 1.5% of the clean boundary's, and our margin for a real change is twice that. Without the refined run, what the guests add in the main method moved by a median 0.2% of the clean boundary's resistance, and by at most 3%, in 51 cells of 19 cases. A null test at copper's coherent twin was then 3.6% off, so without that run the margin is 7% at a boundary that reflects under a tenth.", "lab_check": "We found no usable measurement of what a known amount of an impurity adds to a boundary's resistance. On elemental metals' clean boundaries this method missed its lab check, as in earlier studies, since real polycrystals resisted up to several times as much.", "the_dilute_site": {"about": "In r²SCAN, PBEsol and RPBE, on r²SCAN's structures, scaled to each method's lattice, at a fixed length and at 0 K. A negative energy favours the boundary over the guest's lowest site in the bulk. In 20 tests, twice the area moved such an energy by about 0.04 eV on average (3 to 6% of the mean size), and by 0.2 eV at most. The lab check above isn't of these energies.", "sort": "in place of Ru", "distance_from_the_boundary's_plane_A": 1.3, "segregation_energy_eV": {"r²SCAN": -0.34, "PBEsol": -0.34, "RPBE": -0.3}}, "by_coverage": [{"guests_per_nm2": 1.19, "guests'_spacing_along_their_rows_and_between_those_A": [9.4, 9.0], "doubts": ["Some of these results are doubtful; see the notes after them."], "results": {"r²SCAN": {"specific_resistance_fOhm_m2": 0.457, "conductance_per_fOhm_m2": 0.9127, "perfect_crystal's_ballistic_conductance_per_fOhm_m2": 1.57, "percent_of_channels_reflected": 41.7, "program's_estimate_of_the_k_sum's_error_in_the_conductance_percent": 0.8}, "PBEsol": {"specific_resistance_fOhm_m2": 0.457, "conductance_per_fOhm_m2": 0.9105, "perfect_crystal's_ballistic_conductance_per_fOhm_m2": 1.56, "percent_of_channels_reflected": 41.6, "program's_estimate_of_the_k_sum's_error_in_the_conductance_percent": 0.8}, "LAK": {"specific_resistance_fOhm_m2": 0.462, "conductance_per_fOhm_m2": 0.9099, "perfect_crystal's_ballistic_conductance_per_fOhm_m2": 1.57, "percent_of_channels_reflected": 42.0, "program's_estimate_of_the_k_sum's_error_in_the_conductance_percent": 0.8}}, "clean_boundary's_specific_resistance_fOhm_m2": {"r²SCAN": 0.396, "PBEsol": 0.398, "LAK": 0.398}, "added_resistance_fOhm_m2": {"r²SCAN": 0.061, "PBEsol": 0.06, "LAK": 0.064}, "added_as_percent_of_the_clean": {"r²SCAN": 15, "PBEsol": 15, "LAK": 16}, "agreement": "All 3 methods with a value have it raise the resistance, by 15% to 16%.", "in_r²SCAN": {"guest's_neighbours_within_1.25_times_its_shortest_bonds_A": {"Ru": [2.57, 2.6, 2.61, 2.68, 2.69, 2.7, 2.71, 2.75, 2.79, 2.8, 2.95, 3.18]}, "widening_over_the_clean_boundary_A": 0.02, "grains'_slide_from_the_start_A": 0.13, "largest_change_in_a_distance_under_3.5_A_from_the_start_A": 0.19, "guest's_Bader_charge_e": 1.4}, "notes_on_the_results": {"doubts": ["In r²SCAN and PBEsol and LAK this cell or the clean one lacks the second, refined self-consistent run, so their difference is less sure."]}}, {"guests_per_nm2": 2.39, "guests'_spacing_along_their_rows_and_between_those_A": [5.0, 8.3], "doubts": ["Some of these results are doubtful; see the notes after them."], "results": {"r²SCAN": {"specific_resistance_fOhm_m2": 0.497, "conductance_per_fOhm_m2": 0.881, "perfect_crystal's_ballistic_conductance_per_fOhm_m2": 1.57, "percent_of_channels_reflected": 43.8, "program's_estimate_of_the_k_sum's_error_in_the_conductance_percent": 0.7}, "PBEsol": {"specific_resistance_fOhm_m2": 0.495, "conductance_per_fOhm_m2": 0.8802, "perfect_crystal's_ballistic_conductance_per_fOhm_m2": 1.56, "percent_of_channels_reflected": 43.6, "program's_estimate_of_the_k_sum's_error_in_the_conductance_percent": 0.7}, "LAK": {"specific_resistance_fOhm_m2": 0.506, "conductance_per_fOhm_m2": 0.875, "perfect_crystal's_ballistic_conductance_per_fOhm_m2": 1.57, "percent_of_channels_reflected": 44.3, "program's_estimate_of_the_k_sum's_error_in_the_conductance_percent": 0.7}}, "clean_boundary's_specific_resistance_fOhm_m2": {"r²SCAN": 0.396, "PBEsol": 0.398, "LAK": 0.398}, "added_resistance_fOhm_m2": {"r²SCAN": 0.101, "PBEsol": 0.097, "LAK": 0.108}, "added_as_percent_of_the_clean": {"r²SCAN": 25, "PBEsol": 25, "LAK": 27}, "agreement": "All 3 methods with a value have it raise the resistance, by 25% to 27%.", "in_r²SCAN": {"guest's_neighbours_within_1.25_times_its_shortest_bonds_A": {"Ru": [2.53, 2.58, 2.59, 2.67, 2.7, 2.7, 2.72, 2.76, 2.76, 2.78, 2.96, 3.14]}, "widening_over_the_clean_boundary_A": 0.04, "grains'_slide_from_the_start_A": 0.08, "largest_change_in_a_distance_under_3.5_A_from_the_start_A": 0.17, "guest's_Bader_charge_e": 1.4}, "notes_on_the_results": {"doubts": ["In r²SCAN and PBEsol and LAK this cell or the clean one lacks the second, refined self-consistent run, so their difference is less sure."]}}, {"guests_per_nm2": 4.77, "guests'_spacing_along_their_rows_and_between_those_A": [4.7, 4.5], "doubts": ["Some of these results are doubtful; see the notes after them."], "results": {"r²SCAN": {"specific_resistance_fOhm_m2": 0.611, "conductance_per_fOhm_m2": 0.8019, "perfect_crystal's_ballistic_conductance_per_fOhm_m2": 1.57, "percent_of_channels_reflected": 49.0, "program's_estimate_of_the_k_sum's_error_in_the_conductance_percent": 0.7}, "PBEsol": {"specific_resistance_fOhm_m2": 0.605, "conductance_per_fOhm_m2": 0.8041, "perfect_crystal's_ballistic_conductance_per_fOhm_m2": 1.56, "percent_of_channels_reflected": 48.6, "program's_estimate_of_the_k_sum's_error_in_the_conductance_percent": 0.8}, "LAK": {"specific_resistance_fOhm_m2": 0.628, "conductance_per_fOhm_m2": 0.7913, "perfect_crystal's_ballistic_conductance_per_fOhm_m2": 1.57, "percent_of_channels_reflected": 49.7, "program's_estimate_of_the_k_sum's_error_in_the_conductance_percent": 0.7}}, "clean_boundary's_specific_resistance_fOhm_m2": {"r²SCAN": 0.396, "PBEsol": 0.398, "LAK": 0.398}, "added_resistance_fOhm_m2": {"r²SCAN": 0.215, "PBEsol": 0.207, "LAK": 0.231}, "added_as_percent_of_the_clean": {"r²SCAN": 54, "PBEsol": 52, "LAK": 58}, "agreement": "All 3 methods with a value have it raise the resistance, by 52% to 58%.", "in_r²SCAN": {"guest's_neighbours_within_1.25_times_its_shortest_bonds_A": {"Ru": [2.54, 2.54, 2.58, 2.69, 2.69, 2.69, 2.71, 2.73, 2.79, 2.8, 2.94, 3.17]}, "widening_over_the_clean_boundary_A": 0.09, "grains'_slide_from_the_start_A": 0.13, "largest_change_in_a_distance_under_3.5_A_from_the_start_A": 0.16, "guest's_Bader_charge_e": 1.4}, "notes_on_the_results": {"doubts": ["In r²SCAN and PBEsol and LAK this cell or the clean one lacks the second, refined self-consistent run, so their difference is less sure."]}}], "the_boundary": {"about": "In r²SCAN, for the clean boundary in the periodic bicrystal. A bond joins atoms within 3.24 Å. An atom is disturbed if its neighbours lie, as a root mean square, over a tenth of the shortest bond from their places in either grain.", "lattice_constants_A": [2.704, 2.704, 4.262], "energy_J_m2": 0.995, "excess_volume_A3_per_A2": 0.05, "repeat's_area_A2": 20.9, "the_boundary's_plane_is": "no mirror or glide plane", "disturbed_atoms_per_nm2": 23.9, "net_bonds_missing_per_nm2": 0.0, "shortest_distances_A": {"bicrystal": {"Ru–Ru": 2.52}, "bulk": {"Ru–Ru": 2.64}}}, "structure_at_4.77_guests_per_nm2": {"guest's_place_among_the_atoms_between_counted_from_0": 13, "repeat_in_the_plane_A": [[4.6836, 0.0, 0.0], [-2.3418, 4.4716, 0.0]], "lower_crystal": {"fills_the_heights_below_A": 2.923, "vectors_A": [[4.6836, 0.0, 0.0], [-2.3418, 4.4716, 0.0], [-2.3418, 0.4088, 1.2888]], "atoms_A": [["Ru", 0.974, 2.129, 5.823], ["Ru", 2.535, 0.097, 6.467]]}, "atoms_between_A": [["Ru", 0.972, 1.315, 3.248], ["Ru", 0.194, 3.756, 3.895], ["Ru", 3.315, 1.723, 4.535], ["Ru", -2.152, 4.164, 5.176], ["Ru", 0.975, 2.134, 5.826], ["Ru", 2.536, 0.095, 6.463], ["Ru", 3.319, 2.545, 7.107], ["Ru", 0.188, 0.517, 7.76], ["Ru", 0.971, 2.949, 8.418], ["Ru", 2.526, 0.928, 9.025], ["Ru", -1.347, 3.369, 9.696], ["Ru", 0.189, 1.293, 10.33], ["Ru", 0.958, 3.757, 11.01], ["Ta", 2.47, 1.779, 11.679], ["Ru", -1.278, 4.224, 12.303], ["Ru", -0.107, 2.023, 13.069], ["Ru", 1.27, 4.101, 13.711], ["Ru", 2.137, 1.63, 14.384], ["Ru", -1.046, 3.663, 14.985], ["Ru", -0.222, 1.234, 15.629], ["Ru", 1.314, 3.265, 16.273], ["Ru", 2.096, 0.807, 16.929], ["Ru", -1.022, 2.84, 17.57], ["Ru", 4.443, 0.399, 18.224], ["Ru", 1.317, 2.429, 18.863], ["Ru", -0.241, 4.462, 19.501], ["Ru", -1.025, 2.025, 20.144], ["Ru", 2.098, 4.057, 20.788], ["Ru", 1.322, 1.616, 21.433], ["Ru", -0.243, 3.646, 22.082], ["Ru", 3.663, 1.202, 22.726]], "upper_crystal": {"fills_the_heights_above_A": 23.047, "vectors_A": [[-4.6836, 0.0, 0.0], [2.3418, -4.4716, 0.0], [2.3418, -0.4088, 1.2888]], "atoms_A": [["Ru", 3.66, -2.043, 18.858], ["Ru", 2.099, -0.012, 19.503]]}}, "run_times": ["r²SCAN relaxation between two leads, in our DFT code (53 atoms): 9 s on one H200.", "r²SCAN relaxation of a bicrystal and its third vector, in our DFT code, 2 runs (80 to 160 atoms): 130 to 303 s each on 32 vCPUs (AMD EPYC, Intel Xeon).", "r²SCAN relaxation of a bicrystal and its third vector, in our DFT code, 2 runs (80 to 160 atoms): 14 to 18 s each on one H200.", "r²SCAN relaxation between two leads, in our DFT code, 3 runs (53 to 212 atoms): 61 to 475 s each on 32 vCPUs (AMD EPYC).", "r²SCAN transmission in our DFT code, 3 runs (77 to 308 atoms): 71 to 533 s each on one H100.", "PBEsol transmission in our DFT code, 2 runs (154 to 308 atoms): 135 to 437 s each on one H100.", "LAK transmission in our DFT code, 2 runs (154 to 308 atoms): 193 to 659 s each on one H100.", "PBEsol transmission in our DFT code, 2 runs (77 atoms): 512 to 1,539 s each on 32 vCPUs (AMD EPYC, Intel Xeon).", "LAK transmission in our DFT code, 2 runs (77 atoms): 670 to 710 s each on 32 vCPUs (AMD EPYC).", "r²SCAN relaxation of a bicrystal and its third vector, in our DFT code, 2 runs (40 atoms): 38 to 85 s each on 16 vCPUs (AMD EPYC).", "r²SCAN transmission in our DFT code (77 atoms): 598 s on 32 vCPUs (AMD EPYC)."]}